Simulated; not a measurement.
{"formula": "Cr4Ni5Rh4", "space_group": "I4/m", "property": "relaxed structure and formation energy", "method": {"name": "r²SCAN", "program": "dft", "known_error": "On magnetic metals in our tests, it missed measured formation enthalpies by 0.08 eV per atom and volumes by 2% on average. Its competing phases and elements may have used any of our builds. Put on one zero, their energies agreed within 0.13 meV per atom in nine of ten, but about one magnetic run in fifty ended in another state."}, "notes": ["A learned potential took the relaxation's first steps, and DFT finished it. No distortion of lower symmetry was looked for, except any that an order of spins or orbitals brings, so the crystal may be unstable against one.", "The hull is built from a list of measured and predicted phases of these elements, in the same method. Most of those were relaxed by a learned potential and then loosely by DFT, which in a few left the potential's cell as it was.", "In our tests the cohesive energies of 22 transition metals missed by 0.4 eV per atom on average, and a compound carries its elements' errors in proportion.", "The states at the Fermi level are averaged over about 0.1 eV.", "A label such as Ni1 counts that element's sites, in the structure's order.", "The formation energy is relative to antiferromagnetic bcc Cr, ferromagnetic fcc Ni and fcc Rh.", "Our list of phases has no other structure of this formula, so none was compared.", "r²SCAN puts the magnetic metals Cr, Fe and Co too low in energy beside many of their compounds, so one that has been made can seem unstable, most of all where that element is among its competing phases. In our tests, the formation energies of CoSb, Co₂P, Zr₂Co, HfCo₂, FeGe, FeSi and Cr₃Si lay about 0.1 to 0.2 eV per atom above measured ones, but those of Pt's alloys with Cr or Fe (CrPt₃, FePt, FePt₃ and Fe₃Pt) lay about as far below.", "r²SCAN can give a metal moments that are too large, or that the real one lacks, and can choose the wrong order."], "values": {"formation_energy_eV_per_atom": -0.021, "energy_above_hull_meV_per_atom": 72, "cohesive_energy_eV_per_atom": 4.56, "band_gap_eV": 0.0, "states_at_fermi_level_per_eV_per_atom": 1.04, "unenhanced_sommerfeld_coefficient_mJ_per_K2_per_mol_of_atoms": 2.45, "density_g_per_cm3": 9.44, "volume_Å3_per_atom": 12.36, "magnetic_order": "antiferromagnetic", "kind_of_order_is_decided_in_this_method": true, "net_moment_μB_per_formula_unit": 0.0, "dimensions_of_bonding": 3, "is_polar": false, "nearest_neighbours_Å": {"Ni–Ni": 2.48, "Cr–Rh": 2.52}, "neighbours": {"Cr": "4 Rh (1 at 2.52, 1 at 2.58 and 2 at 2.59 Å), 6 Ni at 2.54 to 2.70 Å and 2 Cr at 2.66 Å [cuboctahedron]", "Ni1": "8 Ni at 2.53 Å and 4 Cr at 2.54 Å [cuboctahedron]", "Ni2": "4 Ni (2 at 2.48 and 2 at 2.53 Å), 5 Cr (2 at 2.55, 2 at 2.58 and 1 at 2.70 Å) and 3 Rh (2 at 2.60 and 1 at 2.70 Å) [cuboctahedron]", "Rh": "4 Cr (1 at 2.52, 1 at 2.58 and 2 at 2.59 Å), 3 Ni (2 at 2.60 and 1 at 2.70 Å) and 5 Rh (4 at 2.68 and 1 at 2.76 Å) [cuboctahedron]"}, "lowest_mixture_of_other_formulas": [{"formula": "CrRh", "space_group": "P4/mmm", "share_of_atoms": 0.615, "formation_energy_eV_per_atom": -0.15, "structure_is_by_analogy": true}, {"formula": "Ni", "share_of_atoms": 0.385}], "energy_above_that_mixture_meV_per_atom": 72}, "structure": {"cell": {"a": 9.373, "c": 3.657}, "sites": [["Cr", "8h", 0.1501, 0.2259, 0], ["Ni", "2a", 0, 0, 0], ["Ni", "8h", 0.3171, 0.4604, 0], ["Rh", "8h", 0.0802, 0.6237, 0]], "relaxed_in": "r²SCAN", "before_relaxation": {"source": "a calculated one from the Alexandria database", "space_group": "I4/m", "cell": {"a": 9.363, "c": 3.695}, "sites": [["Cr", "8h", 0.1451, 0.2272, 0], ["Ni", "2a", 0, 0, 0], ["Ni", "8h", 0.3166, 0.4569, 0], ["Rh", "8h", 0.0879, 0.6247, 0]]}}, "run_times": {"relaxation_and_ground_state": ["The learned potential PET-OMat, first guess at the structure, which DFT may not use (13 atoms): 9 s on 4 vCPUs (AMD EPYC).", "r²SCAN single point, 2 runs (13 atoms): 26 s (324 k-points, light settings) and 30 s (81 k-points, spin-polarised) on 4 vCPUs (Intel Xeon).", "r²SCAN single point, 14 runs (spin-polarised): from 18 s (13 atoms, 384 k-points, light settings) to 2.4 min (26 atoms, 162 k-points, light settings) on 16 vCPUs, summing to 12 min.", "r²SCAN relaxation, 3 runs (spin-polarised): from 28 s (26 atoms, 112 k-points, 5 steps) to 43 s (26 atoms, 144 k-points, 7 steps) on 16 vCPUs, summing to 1.7 min.", "r²SCAN single point with band energies (26 atoms, 288 k-points, bands at 111 k-points, spin-polarised): 55 s on 16 vCPUs (Intel Xeon).", "Together these used 3.9 vCPU-hours."]}}